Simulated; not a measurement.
{"formula": "MgGeO3", "space_group": "Cmcm", "property": "point defect", "of": {"defect": "Al on Mg's site"}, "method": {"name": "HSE06 supercell at one k-point, with the atoms held where r²SCAN left them after a search in PBEsol, and corrected for its size", "program": "VASP 6.6.1, with our DFT code for the band gap and the permittivities, and pydefect 0.10.1 for the correction", "known_error": "Twenty donors' levels were 0.13 eV from measured ones on average, but the eight deeper than 0.1 eV were 0.3 off and the worst 1.2."}, "notes": ["Charges from +1 to −1 were calculated, in a supercell of 120 atoms whose images lie 10.9 Å apart. There, at one mean-value k-point, away from Γ, VASP relaxed twelve defect structures with PBEsol, and then, with r²SCAN, the best at each charge that the defect held. A relaxation stops, often at its first step in the second functional, once it is predicted to gain under 4 meV more in the first or 8 meV in the second, and that gain is counted. One that runs out of steps may have up to 50 meV left. The size correction (after Kumagai and Oba) uses a static permittivity of 11 to 36 by axis.", "Only the nearest neighbours are listed, so longer bonds may be left out.", "The remaining notes are on the crystal's structure and ground state.", "The gap in r²SCAN is typically 20 to 30% too narrow, by our tests."], "caution": "Some of these results are doubtful; see the notes after them.", "structure": {"cell": {"a": 2.809, "b": 9.342, "c": 6.931}, "sites": [["Mg", "4c", 0, 0.26, 0.25], ["Ge", "4a", 0, 0, 0], ["O", "4c", 0, 0.9169, 0.25], ["O", "8f", 0, 0.3691, 0.5599]], "relaxed_in": "r²SCAN", "starting_structure": "a calculated one from the Materials Project"}, "values": {"host_band_gap_eV": 4.73, "stable_charges": [1, 0], "transition_levels": [{"charges": "+1/0", "above_valence_band_eV": 4.72, "below_conduction_band_eV": 0.01, "kind": "shallow donor"}]}, "ground_state": {"method": "r²SCAN", "program": "our DFT code", "energy_above_hull_meV_per_atom": 140, "magnetic_order": "none"}, "notes_on_the_results": {"notes": ["VASP then ran HSE06 on four of the defect's structures and on the perfect cell, with the atoms held. Those are the states that were stable in r²SCAN or might become so, and the hybrid hasn't tested any other charge. The valence-band top is the perfect cell's highest level, moved by r²SCAN's step from its k-point to the true top, and the gap of 4.7 eV is HSE06's by our DFT code.", "As the Fermi level rises through the gap, the defect's charge goes from +1 to 0. (+1/0) is shallow: no deeper state of its electron was found, and a hydrogen-like model with a calculated band mass of 0.31 free-electron masses binds it by roughly 0.013 eV. No negative state was found to be stable in the gap (though the crossing (+1/−1) lies only 0.02 eV inside the conduction band).", "Counting from the valence-band top, the study from r²SCAN's energies, in the same gap, has (+1/0) shallow, about 0.013 eV from the conduction-band bottom by a hydrogen-like model.", "At a charge of +1, it has 5 O at 1.87 to 1.95 Å, where Mg had 8 O at 2.03 to 2.38 Å (of which 3 O are now 2.71 to 2.87 Å away), and lies 0.6 Å off the site.", "At a charge of −1 the extra electrons spread widely from each of the search's usual starting structures that settled in PBEsol, whose conduction band lies too low. So four distorted starting structures were relaxed again at a k-point where that band lies 0.80 eV higher. The lowest structure that kept those electrons localised was relaxed in r²SCAN at the usual k-point, and kept them there too.", "These further numbers aren't settled. Another state at a charge of 0 isn't counted, since some of the charge is in a band. If it is counted, then by HSE06's own states, at +1, 0 and −1, (+1/0) lies 0.36 eV inside the conduction band. The energy of so spread an electron depends on the cell. At its one k-point, the perfect crystal's lowest empty level lies 0.62 eV above the conduction-band bottom, and the electron gains up to 0.12 eV by exchange with itself.", "A shallow level's depth isn't the hybrid's own, since the model takes its mass and permittivity from the study in r²SCAN. HSE06 often makes so wide a gap too narrow, by a few tenths of an eV or, in the widest, by over 2 eV, so levels may lie further from one edge or both than is given, and one just inside the true gap may be missed.", "The remaining notes are on the crystal's structure and ground state.", "The crystal lies 140 meV per atom above another structure of this formula, a measured one (COD 9000963) in space group C2/c."]}, "run_times": {"this_property": ["Our DFT code, r²SCAN single point (10 atoms, 120 k-points): 8 s on 4 vCPUs (AMD EPYC).", "Our DFT code, HSE06 single point with band energies (10 atoms, 81 k-points, bands at 4 k-points): 24 s on 16 vCPUs (AMD EPYC).", "Our DFT code, r²SCAN single point with band energies (10 atoms, 300 k-points, bands at 4 k-points): 18 s on 4 vCPUs (AMD EPYC).", "Our DFT code, r²SCAN DFPT Γ-point phonons, permittivity and Born charges with their ground state (10 atoms, 120 k-points, further k-points of its own for the field's response): 12 s on 16 vCPUs (AMD EPYC).", "pydefect, finite-size charge corrections, 23 runs: 2 to 3 s each on 4 vCPUs (AMD EPYC), summing to 63 s.", "Its runs, timed or not, include those on the perfect crystal, and the semilocal search for the defect's structures."]}}